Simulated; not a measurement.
{"formula": "LaPdCu", "space_group": "P-6m2", "property": "surface energy and work function", "of": {"face": "(1 0 -1 1)", "terminations": ["Pd, with La at 0.45 Å beneath it as cut", "Cu, with La at 0.45 Å beneath it as cut"]}, "method": {"name": "r²SCAN on a slab", "program": "dft", "known_error": "In our r²SCAN tests, work functions were 0.2 eV too low on average and up to 0.7 (37 faces of 16 crystals), and five elements' mean surface energies within 21% of measurement; compounds' are untested."}, "notes": ["The surface stress is rough: in our test on one face of a metal, it went from 0.8 to 1.9 N/m with the mesh and the thickness.", "The cut breaks 12.6 La–Cu (3.19 Å), 12.6 La–Pd (3.19 Å), 4.2 La–La (3.89 Å) and 4.2 Pd–Cu (2.53 Å) bonds per nm², for the two new faces together.", "The slab's two sides differ, so its energy and stress are their means, and any pair of numbers is in the order of the terminations.", "The slab is bare and stoichiometric. A learned potential (PET-OMat) chose its cut and starting positions, from which r²SCAN relaxed it, with its middle held. A reconstruction may have been missed, and no other thickness was tried."], "caution": "The crystal's structure or ground state is in some doubt; see the notes after the results.", "values": {"mean_surface_energy_J_per_m2": 0.95, "work_function_eV": [3.11, 3.21], "mean_tensile_surface_stress_averaged_over_directions_N_per_m": 0.5, "outer_atoms_move_out_from_slab_middle_A": [{"Pd": -0.37}, {"Cu": -0.19}]}, "structure": {"cell": {"a": 4.389, "c": 3.887}, "sites": [["La", "1a", 0, 0, 0], ["Pd", "1d", "1/3", "2/3", 0.5], ["Cu", "1f", "2/3", "1/3", 0.5]], "relaxed_in": "r²SCAN", "starting_structure": "a calculated one from the Alexandria database", "slab": {"atoms": 18, "thickness_A": 16.3, "surface_cell": {"a": 4.39, "b": 5.86, "gamma": 68.0}}}, "ground_state": {"method": "r²SCAN", "program": "dft", "energy_above_hull_meV_per_atom": 23, "magnetic_order": "none"}, "notes_on_the_results": {"notes": ["The remaining notes are on the crystal's structure and ground state.", "Learned potentials relaxed some other structures of this formula and put them higher, and DFT didn't calculate them, so one may still be lower."]}, "run_times": {"this_property": ["The learned potential PET-OMat, first guess at the structure, which DFT may not use (3 atoms): 9 s on 4 vCPUs (AMD EPYC).", "The learned potential PET-OMat, screening and relaxations of candidate slabs, 3 runs (at most 112 atoms): from 18 s (1 face) to 3.3 min (12 faces) on 16 vCPUs, summing to 4.0 min.", "r²SCAN relaxation in a fixed cell, 5 runs (cell with vacuum): from 15 s (12 atoms, 81 k-points, 4 steps) to 3.1 min (24 atoms, 45 k-points, 4 steps) on 16 vCPUs, summing to 5.7 min.", "r²SCAN single point, 5 runs: from 17 s (6 atoms, 1,768 k-points) to 2.0 min (24 atoms, 104 k-points, cell with vacuum) on 16 vCPUs, summing to 5.1 min.", "r²SCAN single point, 5 runs: from 13 s (3 atoms, 2,873 k-points) to 3.3 min (3 atoms, 4,056 k-points) on 4 vCPUs (Intel Xeon), summing to 8.1 min.", "Together these used 4.5 vCPU-hours.", "These runs were for 5 cuts of its faces together."]}}